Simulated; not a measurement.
{"formula": "K3CaHP2O8", "space_group": "C2/m", "property": "orbital make-up of the electronic states", "method": {"name": "r²SCAN, with Löwdin's projections of the states", "program": "our DFT code", "known_error": "In our tests on 61 crystals, our DFT code and VASP agreed within 0.05 eV on a centre and 1 point on a share nine times in ten, but another choice of orbitals often changes a share by 10 to 60% of itself, and typically moves a centre by 0.1 eV, or by 0.3 for an early metal's d and 0.7 for a metal's p."}, "notes": ["Our DFT code projects the states on free atoms' orbitals, made orthogonal by Löwdin's method, and our own script averages over energy, so counts and shares are approximate.", "A shell's centre is the mean energy of the middle 80% of its filled states, over all its element's atoms, and its marks are the means around their 10% and 90% points. Its count includes its share of the bonds, so a formally empty shell has one too.", "What a shell has below the lowest energy that is counted, as in the 2s bands of N, O and F, is left out, so its count can be short.", "Energies are from the valence-band top, and states are counted down to −12 eV, or −17 for K 3p. A shell may have gaps between its marks, so its centre is a mean and needn't be a level. Weight in a distant band can pull a mark far out, and the centre too.", "The shares of the highest filled and the lowest empty state are means over any states that are degenerate with them. Those within 0.3 eV can differ, since a flatter band nearby can outweigh that state.", "The empty d shell of Ca is projected on for the shares, and not for the counts.", "The d shell of Ca is wide enough to take in part of the neighbours' states, so its weight in the filled states can be too high.", "The remaining notes are on the crystal's structure and ground state.", "The gap in r²SCAN is typically 20 to 30% too narrow, by our tests."], "caution": "Some of these results are doubtful; see the notes after them.", "structure": {"cell": {"a": 9.881, "b": 5.725, "c": 7.398, "beta": 94.57}, "sites": [["K", "2a", 0, 0, 0], ["K", "4i", 0.331, 0, 0.3125], ["Ca", "2c", 0, 0, 0.5], ["H", "2b", 0, 0.5, 0], ["P", "4i", 0.3396, 0, 0.7529], ["O", "4i", 0.1847, 0, 0.7204], ["O", "4i", 0.3789, 0, 0.9627], ["O", "8j", 0.099, 0.2801, 0.3281]], "relaxed_in": "r²SCAN", "starting_structure": "a calculated one from the Materials Project"}, "values": {"filled_shells": {"K 3p": {"electrons_per_atom": 6.0, "centre_eV": -11.4, "lower_mark_eV": -11.6, "upper_mark_eV": -11.3}, "H 1s": {"electrons_per_atom": 0.4, "centre_eV": -7.42, "lower_mark_eV": -8.2, "upper_mark_eV": -4.4}, "P 3p": {"electrons_per_atom": 1.1, "centre_eV": -4.54, "lower_mark_eV": -6.0, "upper_mark_eV": -2.6}, "O 2p": {"electrons_per_atom": 5.1, "centre_eV": -2.31, "lower_mark_eV": -5.6, "upper_mark_eV": -0.3}}, "shares_within_0.3_eV_of_the_valence_band_top_percent": {"O 2p": 98, "the rest": 1}, "shares_within_0.3_eV_of_the_conduction_band_bottom_percent": {"O 2p": 2, "H 1s": 1, "Ca 3d": 1, "the rest": 97}, "shares_of_the_highest_filled_state_percent": {"O 2p": 99, "the rest": 1}, "shares_of_the_lowest_empty_state_percent": {"H 1s": 1, "the rest": 98}}, "ground_state": {"method": "r²SCAN", "program": "our DFT code", "energy_above_hull_meV_per_atom": 0, "magnetic_order": "none"}, "notes_on_the_results": {"notes": ["The highest energy at which K 3p holds most of the states is −11.20 eV, and the next band begins 2.90 eV above that.", "The rest of the states lies in shells that aren't named, such as most elements' outer s, or in no orbital, as between the atoms. At the conduction-band bottom it is so large that the named shells are a poor description. Most metals' empty p shells aren't projected on, so their neighbours' counts and shares take in part of that weight."]}, "run_times": {"this_property": ["Our DFT code, r²SCAN single point with density of states, 2 runs (15 atoms, 100 k-points, 968-point k-mesh for the density of states): 22 to 24 s each on 16 vCPUs (AMD EPYC).", "Of these, the runs added for the analysis of the shells (methods run: r²SCAN) used 5.9 vCPU-minutes.", "Of these, the runs added for the analysis of the band edges (methods run: r²SCAN) used 6.4 vCPU-minutes.", "A calculation may also rest on runs that weren't added for it."]}}